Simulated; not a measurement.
{"formula": "BaMgMo2O8", "space_group": "P-3m1", "property": "band gap under pressure", "method": {"name": "r²SCAN, from cells of slightly less and more volume with the shape and atoms relaxed, at 0 K", "program": "dft", "known_error": "In our tests of r²SCAN on nine mostly stiff crystals without moments, the gap's dE/d ln V was on average 1.0 eV from the measured one and its dE/dP 7 meV per GPa, though a soft crystal's error per GPa can be many times that."}, "notes": ["The remaining notes are on the crystal's structure and ground state.", "In a wide-gap oxide of Ti, V, Nb, Ta, Mo or W, the gap in r²SCAN is typically 0 to 15% below the measured edge of absorption, by our tests."], "caution": "Some of these results are doubtful; see the notes after them.", "values": {"gap_slope_with_pressure_meV_per_GPa": 10.6, "gap_slope_with_log_volume_eV": -0.63, "least_direct_gap_slope_with_log_volume_eV": -0.64, "hydrostatic_bulk_modulus_GPa": 59.5}, "structure": {"cell": {"a": 5.715, "c": 7.141}, "sites": [["Ba", "1a", 0, 0, 0], ["Mg", "1b", 0, 0, 0.5], ["Mo", "2d", "1/3", "2/3", 0.247], ["O", "2d", "1/3", "2/3", 0.0018], ["O", "6i", 0.1626, 0.8374, 0.3199]], "relaxed_in": "r²SCAN", "starting_structure": "a calculated one from the Alexandria database"}, "ground_state": {"method": "r²SCAN", "program": "dft", "energy_above_hull_meV_per_atom": 19, "band_gap_eV": 4.62, "magnetic_order": "none"}, "notes_on_the_results": {"notes": ["With 2% less and more volume (steps of 0.02 in ln V), and the shape and atoms relaxed, the pressure changes by +1.26 and −1.13 GPa, which is a bulk modulus of 59.5 GPa. Each 1% of volume changes a by 0.24% and c by 0.52%.", "The r²SCAN gap changes by +13 meV when squeezed and by −12 meV when stretched, so dE/d ln V is −0.63 eV and dE/dP is 10.6 meV per GPa.", "The least direct gap changes by +13 meV when squeezed and by −12 meV when stretched, so its dE/d ln V is −0.64 eV and its dE/dP is 10.7 meV per GPa.", "A slope of under 1 eV in the volume is within the method's error, so even its sign is unsure."]}, "run_times": {"this_property": ["r²SCAN relaxation in a fixed cell, 5 runs (12 atoms, 243 k-points): from 7 s (1 step) to 14 s (5 steps) on 16 vCPUs (AMD EPYC), summing to 55 s.", "r²SCAN single point with band energies, 3 runs (12 atoms, 4×4×4 k-mesh, bands at 37 k-points): 16 to 25 s each on 4 vCPUs, summing to 58 s.", "Together these used 19 vCPU-minutes."]}}